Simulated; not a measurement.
{"formula": "MnFeB2", "space_group": "Pmc2_1", "property": "relaxed structure and formation energy", "method": {"name": "r²SCAN", "program": "dft", "known_error": "On magnetic metals in our tests, it missed measured formation enthalpies by 0.08 eV per atom and volumes by 2% on average. Its competing phases and elements may have used any of our builds. Put on one zero, their energies agreed within 0.13 meV per atom in nine of ten, but about one magnetic run in fifty ended in another state."}, "notes": ["A learned potential took the relaxation's first steps, and DFT finished it. No distortion of lower symmetry was looked for, except any that an order of spins or orbitals brings, so the crystal may be unstable against one.", "The hull is built from a list of measured and predicted phases of these elements, in the same method. Most of those were relaxed by a learned potential and then loosely by DFT, which in a few left the potential's cell as it was.", "In our tests the cohesive energies of 22 transition metals missed by 0.4 eV per atom on average, and a compound carries its elements' errors in proportion.", "The states at the Fermi level are averaged over about 0.1 eV.", "A label such as B1 counts that element's sites, in the structure's order.", "r²SCAN puts the magnetic metals Cr, Fe and Co too low in energy beside many of their compounds, so one that has been made can seem unstable, most of all where that element is among its competing phases. In our tests, the formation energies of CoSb, Co₂P, Zr₂Co, HfCo₂, FeGe, FeSi and Cr₃Si lay about 0.1 to 0.2 eV per atom above measured ones, but those of Pt's alloys with Cr or Fe (CrPt₃, FePt, FePt₃ and Fe₃Pt) lay about as far below.", "r²SCAN can give a metal moments that are too large, or that the real one lacks, and can choose the wrong order."], "structure": {"cell": {"a": 2.935, "b": 4.106, "c": 5.519}, "sites": [["Mn", "2a", 0, 0.1286, 0], ["Fe", "2b", 0.5, 0.3703, 0.3512], ["B", "2a", 0, 0.3652, 0.6416], ["B", "2b", 0.5, 0.1376, 0.7106]], "relaxed_in": "r²SCAN", "before_relaxation": {"source": "a calculated one from the Open Quantum Materials Database", "space_group": "Pmc2_1", "cell": {"a": 2.953, "b": 4.058, "c": 5.437}, "sites": [["Mn", "2a", 0, 0.128, 0], ["Fe", "2b", 0.5, 0.3683, 0.3558], ["B", "2a", 0, 0.3666, 0.6448], ["B", "2b", 0.5, 0.134, 0.7125]]}}, "values": {"formation_energy_eV_per_atom": -0.369, "energy_above_hull_meV_per_atom": 18, "cohesive_energy_eV_per_atom": 5.44, "band_gap_eV": 0.0, "states_at_fermi_level_per_eV_per_atom": 0.47, "unenhanced_sommerfeld_coefficient_mJ_per_K2_per_mol_of_atoms": 1.1, "density_g_per_cm3": 6.61, "volume_Å3_per_atom": 8.31, "magnetic_order": "ferromagnetic", "kind_of_order_is_decided_in_this_method": true, "net_moment_μB_per_formula_unit": 4.37, "dimensions_of_bonding": 3, "is_polar": true, "nearest_neighbours_Å": {"B–B": 1.78, "Fe–B": 2.16, "Mn–B": 2.17}, "neighbours": {"Mn": "7 B (5 at 2.17, 1 at 2.20 and 1 at 2.22 Å), 6 Fe (2 at 2.63, 2 at 2.65 and 2 at 2.66 Å) and 4 Mn (2 at 2.94 and 2 at 2.95 Å)", "Fe": "7 B at 2.16 to 2.22 Å, 6 Mn (2 at 2.63, 2 at 2.65 and 2 at 2.66 Å) and 4 Fe (2 at 2.94 and 2 at 2.96 Å)", "B1": "2 B at 1.78 Å (111° apart), 4 Fe (2 at 2.16 and 2 at 2.17 Å) and 3 Mn (1 at 2.17, 1 at 2.20 and 1 at 2.22 Å)", "B2": "2 B at 1.78 Å (111° apart), 3 Fe (1 at 2.16, 1 at 2.20 and 1 at 2.22 Å) and 4 Mn at 2.17 Å"}, "lowest_mixture_of_other_formulas": [{"formula": "MnFe3B4", "space_group": "Pmm2", "share_of_atoms": 0.5, "formation_energy_eV_per_atom": -0.325, "structure_is_by_analogy": true}, {"formula": "Mn3FeB4", "space_group": "Pm", "share_of_atoms": 0.5, "formation_energy_eV_per_atom": -0.425, "structure_is_from": "OQMD"}], "energy_above_that_mixture_meV_per_atom": 6}, "measured": ["Measured on MnFeB2 (alloy, Pnma): saturation moment per atom 0.6816 μB (magnetometry)."], "notes_on_the_results": {"notes": ["The formation energy is relative to antiferromagnetic δ-Mn (lower in r²SCAN than its usual form), ferromagnetic bcc Fe and α-rhombohedral B.", "The crystal lies 18 meV per atom above another structure of this formula, one from our own calculations in space group Amm2. That structure has a formation energy of −0.387 eV per atom and 8.3 Å³ per atom, and is listed with 4 atoms in its primitive cell. On its own mesh of k-points, that structure's gap is zero in r²SCAN."]}, "run_times": {"relaxation_and_ground_state": ["The learned potential PET-OMat, first guess at the structure, which DFT may not use (8 atoms): 10 s on 4 vCPUs (AMD EPYC).", "r²SCAN single point, 14 runs: from 8 s (8 atoms, 144 k-points, spin-polarised) to 21 s (8 atoms, 420 k-points, spin-polarised, light settings) on 4 vCPUs (AMD EPYC), summing to 3.6 min.", "r²SCAN single point, 16 runs (spin-polarised): from 5 s (16 atoms, 240 k-points, light settings) to 18 s (16 atoms, 672 k-points) on 16 vCPUs (AMD EPYC), summing to 2.7 min.", "r²SCAN relaxation, 3 runs (spin-polarised, 7 steps): from 17 s (8 atoms, 600 k-points) to 35 s (16 atoms, 280 k-points) on 16 vCPUs (AMD EPYC), summing to 71 s.", "r²SCAN single point with band energies (8 atoms, 1,296 k-points, bands at 510 k-points, spin-polarised): 25 s on 16 vCPUs (AMD EPYC).", "Together these used 84 vCPU-minutes."]}}